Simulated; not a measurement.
{"series": "the step H in the O vacancy → the vacancy + H on a nearby anion, in a cell of charge +1, at the O vacancy of orthorhombic Hf₀.₅Zr₀.₅O₂ in a stack of orthorhombic Hf₀.₅Zr₀.₅O₂(100) on amorphous Al₂O₃, by its depth at interface 1, orthorhombic Hf₀.₅Zr₀.₅O₂(100) under amorphous Al₂O₃", "what_changes": "its depth, and with it the local bonds and strain, which differ from site to site", "about": "These values are gathered from the members' own records, and the series may have further members that aren't given here. A pair of members is compared in the methods that have both. The methods disagree on it if two put it in opposite orders, each by more than any stated margin, and it's otherwise too close to tell if one is within that margin. Signs are counted likewise. A percentage is null where the mean size is within the margin. Agreement between methods doesn't show that they're right.", "quantities": [{"quantity": "the barrier from the start, in eV", "methods_and_checks": ["Plane-wave PAW DFT, with waves that fade out about a cutoff of 510 eV and end at 561, the one k-point (¼, ¼, ¼) and 0.01 eV of Gaussian smearing. A learned potential proposed each route, and r²SCAN and HSE06 each relaxed its ends and its elastic band, unless a member's note says otherwise. The other hybrids are single points on HSE06's path, and the other functionals on r²SCAN's. Each member has its own lowest route, so the partner atoms can differ, as well as what the series changes. A route has a start and an end. Each is this route's own local minimum, with the reactants or the products side by side, and their lowest form can lie well under it. Against 10 measured activation energies of H₂'s reaction with dangling bonds and of the H's loss, with zero-point terms, HSE06 was 0.35 eV off on average (16% of their size). That missed our marks, but beat predicting no change between like cases. The others' mean misses were: HISS 0.36 eV (17%), r²SCAN 0.39 eV (18%). At the Si and Ge of a channel, its barriers counted from H₂ in the gas were on average 0.33 eV too low (21%), and its energies to free an H atom 0.48 eV too high (18%). Some of the measured barriers count from H₂ dissolved in the oxide, which could move that first error by 0.1 eV (6%) either way. Those are all in Si, SiGe, SiC or SiO₂, and no other material's, passivant's or step's energy was checked."], "members": [{"member": "at a depth of 0.0 Å (O149, which was bonded to two Al, one Hf and one Zr)", "note": "In r²SCAN another route's end, with the products placed otherwise, lies 0.17 eV under this one's, so the barrier from there is that much higher.", "HSE06": 2.68, "HISS": 3.0, "r²SCAN": 2.69}, {"member": "at a depth of 0.8 Å (O137, which was bonded to one Al, one Hf and one Zr)", "note": "In HSE06 and r²SCAN the top still has the end's bonds unstretched. They change between other images, where a top of their own wasn't climbed, and could be higher. In r²SCAN another route's end, with the products placed otherwise, lies 0.32 eV under this one's, so the barrier from there is that much higher.", "HSE06": 3.71, "HISS": 3.91, "r²SCAN": 3.9}, {"member": "at a depth of 2.1 Å (O130, which was bonded to two Hf and one Zr)", "note": "In HSE06 and r²SCAN the end lies under 0.03 eV below the top, and so is hardly a minimum.", "HSE06": 2.93, "HISS": 3.11, "r²SCAN": 3.05}, {"member": "at a depth of 5.9 Å (O60, which was bonded to two Zr and one Hf)", "note": "In r²SCAN the end lies under 0.03 eV below the top, and so is hardly a minimum.", "HSE06": 2.84, "HISS": 3.04, "r²SCAN": 2.93}], "agreement": {"margin": 0.05, "all methods": {"on_each_member's_sign": {"agree": 4, "disagree": 0}, "on_each_pair's_order": {"agree": 5, "disagree": 0, "too_close_to_tell": 1}}, "HISS against HSE06": {"on_each_member's_sign": {"agree": 4, "disagree": 0}, "on_each_pair's_order": {"agree": 5, "disagree": 0, "too_close_to_tell": 1}, "mean_difference": 0.225, "mean_absolute_difference_as_percent_of_the_mean_size": 7.4, "mean_absolute_difference_in_changes_between_members_as_percent_of_their_mean_size": 13.2}, "r²SCAN against HSE06": {"on_each_member's_sign": {"agree": 4, "disagree": 0}, "on_each_pair's_order": {"agree": 6, "disagree": 0}, "mean_difference": 0.102, "mean_absolute_difference_as_percent_of_the_mean_size": 3.4, "mean_absolute_difference_in_changes_between_members_as_percent_of_their_mean_size": 17.9}}}, {"quantity": "the reverse barrier, in eV", "methods_and_checks": ["Plane-wave PAW DFT, with waves that fade out about a cutoff of 510 eV and end at 561, the one k-point (¼, ¼, ¼) and 0.01 eV of Gaussian smearing. A learned potential proposed each route, and r²SCAN and HSE06 each relaxed its ends and its elastic band, unless a member's note says otherwise. The other hybrids are single points on HSE06's path, and the other functionals on r²SCAN's. Each member has its own lowest route, so the partner atoms can differ, as well as what the series changes. A route has a start and an end. Each is this route's own local minimum, with the reactants or the products side by side, and their lowest form can lie well under it. Against 10 measured activation energies of H₂'s reaction with dangling bonds and of the H's loss, with zero-point terms, HSE06 was 0.35 eV off on average (16% of their size). That missed our marks, but beat predicting no change between like cases. The others' mean misses were: HISS 0.36 eV (17%), r²SCAN 0.39 eV (18%). At the Si and Ge of a channel, its barriers counted from H₂ in the gas were on average 0.33 eV too low (21%), and its energies to free an H atom 0.48 eV too high (18%). Some of the measured barriers count from H₂ dissolved in the oxide, which could move that first error by 0.1 eV (6%) either way. Those are all in Si, SiGe, SiC or SiO₂, and no other material's, passivant's or step's energy was checked."], "members": [{"member": "at a depth of 0.0 Å (O149, which was bonded to two Al, one Hf and one Zr)", "note": "In r²SCAN another route's end, with the products placed otherwise, lies 0.17 eV under this one's, so the barrier from there is that much higher.", "HSE06": 0.12, "HISS": 0.16, "r²SCAN": 0.05}, {"member": "at a depth of 0.8 Å (O137, which was bonded to one Al, one Hf and one Zr)", "note": "In HSE06 and r²SCAN the top still has the end's bonds unstretched. They change between other images, where a top of their own wasn't climbed, and could be higher. In r²SCAN another route's end, with the products placed otherwise, lies 0.32 eV under this one's, so the barrier from there is that much higher.", "HSE06": 0.56, "HISS": 0.57, "r²SCAN": 0.58}, {"member": "at a depth of 2.1 Å (O130, which was bonded to two Hf and one Zr)", "note": "In HSE06 and r²SCAN the end lies under 0.03 eV below the top, and so is hardly a minimum.", "HSE06": 0.03, "HISS": 0.03, "r²SCAN": 0.02}, {"member": "at a depth of 5.9 Å (O60, which was bonded to two Zr and one Hf)", "note": "In r²SCAN the end lies under 0.03 eV below the top, and so is hardly a minimum.", "HSE06": 0.06, "HISS": 0.1, "r²SCAN": 0.03}], "agreement": {"margin": 0.05, "all methods": {"on_each_member's_sign": {"agree": 1, "disagree": 0, "too_close_to_tell": 3}, "on_each_pair's_order": {"agree": 3, "disagree": 0, "too_close_to_tell": 3}}, "HISS against HSE06": {"on_each_member's_sign": {"agree": 3, "disagree": 0, "too_close_to_tell": 1}, "on_each_pair's_order": {"agree": 5, "disagree": 0, "too_close_to_tell": 1}, "mean_difference": 0.0225, "mean_absolute_difference_as_percent_of_the_mean_size": 11.7, "mean_absolute_difference_in_changes_between_members_as_percent_of_their_mean_size": 9.1}, "r²SCAN against HSE06": {"on_each_member's_sign": {"agree": 1, "disagree": 0, "too_close_to_tell": 3}, "on_each_pair's_order": {"agree": 3, "disagree": 0, "too_close_to_tell": 3}, "mean_difference": -0.0225, "mean_absolute_difference_as_percent_of_the_mean_size": 16.9, "mean_absolute_difference_in_changes_between_members_as_percent_of_their_mean_size": 17.6}}}, {"quantity": "the reaction energy, in eV", "methods_and_checks": ["Plane-wave PAW DFT, with waves that fade out about a cutoff of 510 eV and end at 561, the one k-point (¼, ¼, ¼) and 0.01 eV of Gaussian smearing. A learned potential proposed each route, and r²SCAN and HSE06 each relaxed its ends and its elastic band, unless a member's note says otherwise. The other hybrids are single points on HSE06's path, and the other functionals on r²SCAN's. Each member has its own lowest route, so the partner atoms can differ, as well as what the series changes. A route has a start and an end. Each is this route's own local minimum, with the reactants or the products side by side, and their lowest form can lie well under it. Against 10 measured activation energies of H₂'s reaction with dangling bonds and of the H's loss, with zero-point terms, HSE06 was 0.35 eV off on average (16% of their size). That missed our marks, but beat predicting no change between like cases. The others' mean misses were: HISS 0.36 eV (17%), r²SCAN 0.39 eV (18%). At the Si and Ge of a channel, its barriers counted from H₂ in the gas were on average 0.33 eV too low (21%), and its energies to free an H atom 0.48 eV too high (18%). Some of the measured barriers count from H₂ dissolved in the oxide, which could move that first error by 0.1 eV (6%) either way. Those are all in Si, SiGe, SiC or SiO₂, and no other material's, passivant's or step's energy was checked."], "members": [{"member": "at a depth of 0.0 Å (O149, which was bonded to two Al, one Hf and one Zr)", "note": "In r²SCAN another route's end, with the products placed otherwise, lies 0.17 eV under this one's, so the barrier from there is that much higher.", "HSE06": 2.56, "HISS": 2.83, "r²SCAN": 2.65}, {"member": "at a depth of 0.8 Å (O137, which was bonded to one Al, one Hf and one Zr)", "note": "In HSE06 and r²SCAN the top still has the end's bonds unstretched. They change between other images, where a top of their own wasn't climbed, and could be higher. In r²SCAN another route's end, with the products placed otherwise, lies 0.32 eV under this one's, so the barrier from there is that much higher.", "HSE06": 3.16, "HISS": 3.34, "r²SCAN": 3.32}, {"member": "at a depth of 2.1 Å (O130, which was bonded to two Hf and one Zr)", "note": "In HSE06 and r²SCAN the end lies under 0.03 eV below the top, and so is hardly a minimum.", "HSE06": 2.9, "HISS": 3.08, "r²SCAN": 3.03}, {"member": "at a depth of 5.9 Å (O60, which was bonded to two Zr and one Hf)", "note": "In r²SCAN the end lies under 0.03 eV below the top, and so is hardly a minimum.", "HSE06": 2.77, "HISS": 2.94, "r²SCAN": 2.9}], "agreement": {"margin": 0.05, "all methods": {"on_each_member's_sign": {"agree": 4, "disagree": 0}, "on_each_pair's_order": {"agree": 6, "disagree": 0}}, "HISS against HSE06": {"on_each_member's_sign": {"agree": 4, "disagree": 0}, "on_each_pair's_order": {"agree": 6, "disagree": 0}, "mean_difference": 0.2, "mean_absolute_difference_as_percent_of_the_mean_size": 7.0, "mean_absolute_difference_in_changes_between_members_as_percent_of_their_mean_size": 15.5}, "r²SCAN against HSE06": {"on_each_member's_sign": {"agree": 4, "disagree": 0}, "on_each_pair's_order": {"agree": 6, "disagree": 0}, "mean_difference": 0.127, "mean_absolute_difference_as_percent_of_the_mean_size": 4.5, "mean_absolute_difference_in_changes_between_members_as_percent_of_their_mean_size": 10.9}}}]}